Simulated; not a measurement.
{"formula": "Ti4SnSb", "space_group": "I4mm", "property": "altermagnetism and spin splitting", "method": {"name": "r²SCAN", "program": "dft", "known_error": "Its classing of a given order agreed with a second analysis for all 137 antiferromagnets in our tests, so it is as sure as the calculated order and structure."}, "notes": ["The values leave out spin–orbit coupling.", "The remaining notes are on the crystal's structure and ground state.", "r²SCAN can give a metal moments that are too large, or that the real one lacks, and can choose the wrong order."], "caution": "The crystal's structure or ground state is in some doubt; see the notes after the results.", "values": {"is_altermagnet": false, "largest_spin_moment_within_a_sphere_μB": 0.68}, "structure": {"cell": {"a": 3.923, "c": 14.84}, "sites": [["Ti", "2a", 0, 0, 0], ["Ti", "2a", 0, 0, 0.3418], ["Ti", "4b", 0, 0.5, 0.1702], ["Sn", "2a", 0, 0, 0.8122], ["Sb", "2a", 0, 0, 0.5296]], "relaxed_in": "r²SCAN", "starting_structure": "a calculated one, made by putting other elements into a structure from the Materials Project or the Crystallography Open Database and relaxing it with the learned potential PET-OMat"}, "ground_state": {"method": "r²SCAN", "program": "dft", "energy_above_hull_meV_per_atom": 21, "magnetic_order": "antiferromagnetic"}, "notes_on_the_results": {"notes": ["In the calculated order, spins are opposed in half of the Ti3–Ti3 pairs at 2.77 Å and in half at 3.92 Å. An element's sites are numbered as they come in the structure. The real crystal's pattern can be another.", "It isn't an altermagnet, since a translation takes one spin's atoms to the other's, which makes the two spins' bands the same at every k-point. None of the orders that were searched is one.", "The remaining notes are on the crystal's structure and ground state.", "In its magnetic order, a distortion shifts atoms by up to 0.03 Å, which is averaged out in the structure that is given."]}}